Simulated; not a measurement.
{"formula": "NpFeRh2", "space_group": "P4/mmm", "property": "electric field gradients and quadrupole couplings", "method": {"name": "r²SCAN", "program": "dft", "known_error": "In our tests on 74 crystals, none a known magnet or with a U, 83 quadrupole couplings lay typically 10% from the measured ones, but small ones can be far off, and in four salts with nearly degenerate d orbitals Fe's Mössbauer splittings were mostly 1.6 to 3 times too large."}, "notes": ["The gradients are for atoms at rest. Vzz is the tensor's principal value of largest size.", "Spin–orbit coupling is left out, which can move the gradients at and beside Np. In our tests it moved some heavy elements' by next to nothing, and Bi's in Bi₂Se₃ by over half.", "The gradients are those of the magnetic state, whose order, uneven filling of the orbitals or slight distortion can give a site a gradient or an asymmetry that the structure's symmetry forbids. Where it makes a site's atoms differ, the largest is given.", "The remaining notes are on the crystal's structure and ground state.", "r²SCAN puts the magnetic metals Cr, Fe and Co too low in energy beside many of their compounds, so one that has been made can seem unstable, most of all where that element is among its competing phases.", "A partly filled 5f shell has several states in r²SCAN, and a calculation can end in one that is up to 0.1 eV per atom above the lowest, with another gap and another ranking of the magnetic orders. In our tests, r²SCAN's volumes for metals with moments on uranium, plutonium or americium ran from 6% too small to 15% too large.", "The ground state's moments on neptunium are the spins alone, without the orbital moments that spin–orbit coupling brings. The real moments on neptunium, and their order, may be quite different, and in many such metals they vanish.", "DFT can miss strong correlation in the 5f bands of neptunium, so the real states at the Fermi level may be quite different.", "r²SCAN can give a metal moments that are too large, or that the real one lacks, and can choose the wrong order."], "caution": "Some of these results are doubtful; see the notes after them.", "structure": {"cell": {"a": 4.136, "c": 3.757}, "sites": [["Np", "1a", 0, 0, 0], ["Fe", "1c", 0.5, 0.5, 0], ["Rh", "2e", 0, 0.5, 0.5]], "relaxed_in": "r²SCAN", "starting_structure": "a calculated one from the Alexandria database"}, "values": {"sites": {"Np": {"Vzz_1e21_V_per_m2": null}, "Fe": {"Vzz_1e21_V_per_m2": 2.08, "asymmetry": 0.0, "Vzz_axis": "along c"}, "Rh": {"Vzz_1e21_V_per_m2": -10.5, "asymmetry": 0.31}}}, "ground_state": {"method": "r²SCAN", "program": "dft", "energy_above_hull_meV_per_atom": 32, "magnetic_order": "ferrimagnetic"}, "notes_on_the_results": {"notes": ["In 10²¹ V/m², Vzz comes out as +11.7 (asymmetry 0.00) at Np. That isn't given as a value, since the f shell may be partly filled, and this calculation can't be relied on for which of its orbitals are filled.", "By Löwdin's projections, Fe's d orbitals hold 6.49 electrons, and dxy + dx²−y² − (dxz + dyz)/2 − dz² is +0.23, with z along the axis of Vzz. These counts move charge from anions to cations, so they compare only between sites with like neighbours, and to about 0.03 electron. A positive imbalance makes Vzz more positive, but uneven p orbitals, which aren't counted, often outweigh it.", "At Rh, a coarser mesh of k-points may change the gradient by up to a quarter, or by 0.04 × 10²¹ V/m² where it is small."]}, "run_times": {"this_property": ["r²SCAN single point with electric field gradients, 2 runs (4 atoms, spin-polarised): 45 s (5,880 k-points) and 71 s (15,162 k-points) on 16 vCPUs (Intel Xeon).", "r²SCAN single point (4 atoms, 3,072 k-points, spin-polarised): 1.7 min on 4 vCPUs (Intel Xeon).", "Together these used 38 vCPU-minutes."]}}